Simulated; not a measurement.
{"material": "Ba₀.₅Pb₀.₅HfO₃/BaZrO₃ on BaZrO₃(001)", "family": "junctions of perovskite oxides", "design": {"substrate": "BaZrO3", "face": "001", "first": "Ba0.5Pb0.5HfO3", "second": "BaZrO3"}, "junction": "Ba₀.₅Pb₀.₅HfO₃/BaZrO₃ on BaZrO₃(001)", "structure": "perovskite", "substrate": "BaZrO₃", "face": "(001)", "method": {"program": "dft", "version": "0.2.0 for most permittivities and relaxations of superlattices", "settings": "PAW at 520 eV. Each layer is relaxed in r²SCAN as a strained bulk crystal. Its band edges are those of a dielectric-dependent hybrid, which is PBE0 with its share of exact exchange set once to the inverse of the layer's electronic permittivity in r²SCAN. r²SCAN adds the shifts from a finer k-mesh and from spin–orbit coupling. The potentials at the atoms of an r²SCAN superlattice line up the two layers, whose middles are held while the interfaces relax, and the barriers are the mean of its two interfaces'."}, "check_against_measurements": {"summary": "The barrier for holes was compared with five measured junctions (Schafranek et al., 2011; Treske et al., 2015; Baniecki et al., 2017; Kim et al., 2019; Hoffmann et al., 2026), which are too few for a verdict. Two of the five are photoemission values that their authors think 0.3 and 0.4 eV too small, and two more junctions were left out since laboratories disagree. Its mean error was 0.58 eV in a value, more than the measured values' mean size of 0.34 eV, and 0.43 eV in a change between two junctions, which beats predicting no change (0.73 eV) only through one of the five. Two barriers calculated as 1.1 eV were measured as 0.16 and 0.30 eV, and one calculated as −0.54 eV as 0.15 eV. HSE06, which hadn't been chosen beforehand, did better on the same five, with 0.37 eV in a value and 0.16 eV in a change. The barrier for electrons did worse than predicting no change, with a mean error of 1.2 eV on six junctions, whose values were derived from valence offsets and gaps, or from tunnelling fits that their authors call underestimates (Kim et al., 2017 and 2019; Cho et al., 2021). Alloys and the gaps are unchecked.", "properties": {"barrier for holes": {"bar": "missed, with too few cases, an error in a change of 0.43 eV, against a bar of 0.35 and 0.73 for predicting no change, and an error in a value of 0.58 eV, against a bar of 0.17", "least_change_taken_as_resolved": "0.75 eV"}}, "failed": {"barrier for electrons": "an error in a change of 0.83 eV, against a bar of 0.13 and 0.27 for predicting no change"}}, "warnings": "An alloy is one small ordered cell, the interfaces are undoped, and the atoms don't vibrate. Whether a layer could be grown, or would relax its strain, separate or take another structure, is untested. Each bulk layer keeps a centre of inversion, so a ferroelectric is calculated unpolarised. The superlattice's free planes can polarise. In five junctions with a titanate, barring their moves in the plane changed the r²SCAN line-up by up to 0.05 eV. Relaxed in the DFT code's r²SCAN, eleven alloys' lattice constants lay from 0.1% below to 0.8% above the interpolated ones, so an alloy's strains can be out by that much. Two B cations in equal amounts are in rock-salt order, whose gap may be far from a random alloy's. The layers share an AO plane at one interface and a BO₂ plane at the other, and the barriers are the mean of the two. Those planes leave no charge even where the cations' valences differ, so any electron gas is left out.", "definitions": "The barrier for electrons is the second layer's conduction edge less the first's, and that for holes is the first's valence edge less the second's. Of the four methods, the last is the result, and the only one that the check against measurements speaks of. The substrate only sets the lattice in the plane. Strain is positive under tension, against a lattice that in an alloy is interpolated linearly between calculated ones.", "barriers_from_the_first_layer_into_the_second_eV": {"r²SCAN": {"electrons": -0.551, "holes": 0.128}, "HSE06": {"electrons": -0.472, "holes": 0.367}, "dielectric-dependent hybrid": {"electrons": -0.409, "holes": 0.462}, "that hybrid with spin–orbit coupling": {"electrons": 0.246, "holes": 0.46}}, "calculated_alignment": "straddling (type I)", "layers": [{"material": "Ba₀.₅Pb₀.₅HfO₃", "is_an_ordered_model_of_an_alloy": true, "strains_along_the_cell_vectors_in_the_plane_percent": [1.47, 1.47], "principal_strains_in_the_plane_percent": [1.47, 1.47], "strain_along_the_growth_percent": -0.32, "mean_bonds_A": {"Hf–O": 2.098}, "mean_B_O_B_angles_degrees": {"in the plane": 170.8, "across the plane": 169.0}, "electronic_permittivity_r2scan": 4.94, "share_of_exact_exchange": 0.203, "orbitals_of_the_edges_r2scan": {"valence": {"O 2p": 0.798, "Pb 6s": 0.182, "Pb 6p": 0.016}, "conduction": {"O 2s": 0.106, "O 2p": 0.1, "Hf 5s": 0.007, "Hf 6s": 0.009, "Hf 5d": 0.072, "Ba 6s": 0.083, "Pb 6p": 0.612}}, "gap_eV": {"r²SCAN": 4.155, "HSE06": 4.797, "dielectric-dependent hybrid": 5.142, "that hybrid with spin–orbit coupling": 4.457}, "structure_before_relaxing_A": {"symbols": ["O", "O", "O", "O", "O", "O", "O", "O", "O", "O", "O", "O", "Hf", "Hf", "Hf", "Hf", "Ba", "Pb", "Ba", "Pb"], "cell": [[5.947, 0.0, 0.0], [0.0, 5.947, 0.0], [0.0, 0.0, 8.215879]], "positions": [[1.338075, 1.635425, -0.205414], [4.311575, 1.338075, 0.205414], [1.635425, 4.608925, -0.205414], [4.608925, 4.311575, 0.205414], [0.297325, 0.0, 2.05397], [2.676175, 2.9735, 2.05397], [1.338075, 1.635425, 4.313354], [4.311575, 1.338075, 3.902525], [1.635425, 4.608925, 4.313354], [4.608925, 4.311575, 3.902525], [-0.297325, 0.0, 6.161909], [3.270825, 2.9735, 6.161909], [0.0, 0.0, 0.0], [2.9735, 2.9735, 0.0], [0.0, 0.0, 4.107939], [2.9735, 2.9735, 4.107939], [2.9735, 0.0, 2.05397], [0.0, 2.9735, 2.05397], [2.9735, 0.0, 6.161909], [0.0, 2.9735, 6.161909]]}, "structure_after_relaxing_A": {"symbols": ["O", "O", "O", "O", "O", "O", "O", "O", "O", "O", "O", "O", "Hf", "Hf", "Hf", "Hf", "Ba", "Pb", "Ba", "Pb"], "cell": [[5.947, 0.0, 0.0], [0.0, 5.947, 0.0], [0.0, 0.0, 8.261842]], "positions": [[1.444449, 1.523833, 8.041464], [4.407429, 1.430634, 0.078918], [1.539571, 4.516366, 8.182924], [4.502551, 4.423167, 0.220378], [0.184876, -0.070716, 2.065461], [2.784177, 2.907365, 2.065461], [1.444449, 1.523833, 4.351299], [4.407429, 1.430634, 4.052003], [1.539571, 4.516366, 4.209839], [4.502551, 4.423167, 3.910543], [5.762124, 0.070716, 6.196382], [3.162823, 3.039635, 6.196382], [0.0, -0.0, 0.0], [2.9735, 2.9735, 0.0], [0.0, -0.0, 4.130921], [2.9735, 2.9735, 4.130921], [2.969061, 0.027788, 2.065461], [-0.076592, 3.272497, 2.065461], [2.977939, -0.027788, 6.196382], [0.076592, 2.674503, 6.196382]]}}, {"material": "BaZrO₃", "is_an_ordered_model_of_an_alloy": false, "strains_along_the_cell_vectors_in_the_plane_percent": [0.0, 0.0], "principal_strains_in_the_plane_percent": [0.0, 0.0], "strain_along_the_growth_percent": 0.01, "mean_bonds_A": {"Zr–O": 2.103}, "mean_B_O_B_angles_degrees": {"in the plane": 179.7, "across the plane": 179.6}, "electronic_permittivity_r2scan": 4.48, "share_of_exact_exchange": 0.223, "orbitals_of_the_edges_r2scan": {"valence": {"O 2p": 1.0}, "conduction": {"Zr 4d": 1.0}}, "gap_eV": {"r²SCAN": 3.732, "HSE06": 4.691, "dielectric-dependent hybrid": 5.195, "that hybrid with spin–orbit coupling": 5.163}, "structure_before_relaxing_A": {"symbols": ["O", "O", "O", "O", "O", "O", "O", "O", "O", "O", "O", "O", "Zr", "Zr", "Zr", "Zr", "Ba", "Ba", "Ba", "Ba"], "cell": [[5.947, 0.0, 0.0], [0.0, 5.947, 0.0], [0.0, 0.0, 8.41]], "positions": [[1.338075, 1.635425, -0.210258], [4.311575, 1.338075, 0.210258], [1.635425, 4.608925, -0.210258], [4.608925, 4.311575, 0.210258], [0.297338, 0.0, 2.1025], [2.676162, 2.9735, 2.1025], [1.338075, 1.635425, 4.415258], [4.311575, 1.338075, 3.994742], [1.635425, 4.608925, 4.415258], [4.608925, 4.311575, 3.994742], [-0.297338, 0.0, 6.3075], [3.270838, 2.9735, 6.3075], [0.0, 0.0, 0.0], [2.9735, 2.9735, 0.0], [0.0, 0.0, 4.205], [2.9735, 2.9735, 4.205], [2.9735, 0.0, 2.1025], [0.0, 2.9735, 2.1025], [2.9735, 0.0, 6.3075], [0.0, 2.9735, 6.3075]]}, "structure_after_relaxing_A": {"symbols": ["O", "O", "O", "O", "O", "O", "O", "O", "O", "O", "O", "O", "Zr", "Zr", "Zr", "Zr", "Ba", "Ba", "Ba", "Ba"], "cell": [[5.947, 0.0, 0.0], [0.0, 5.947, 0.0], [0.0, 0.0, 8.410526]], "positions": [[1.486929, 1.486549, 8.405404], [4.460429, 1.486951, 0.005122], [1.486571, 4.460049, 8.405404], [4.460071, 4.460451, 0.005122], [0.007461, -0.000198, 2.102632], [2.966039, 2.973302, 2.102632], [1.486929, 1.486549, 4.210385], [4.460429, 1.486951, 4.200141], [1.486571, 4.460049, 4.210385], [4.460071, 4.460451, 4.200141], [5.939539, 0.000198, 6.307895], [2.980961, 2.973698, 6.307895], [-0.0, -0.0, 0.0], [2.9735, 2.9735, 0.0], [-0.0, -0.0, 4.205263], [2.9735, 2.9735, 4.205263], [2.973296, -0.000427, 2.102632], [0.000204, 2.973073, 2.102632], [2.973704, 0.000427, 6.307895], [-0.000204, 2.973927, 6.307895]]}}], "superlattice": {"thicknesses_A": {"Ba₀.₅Pb₀.₅HfO₃": 22.7, "BaZrO₃": 27.3}, "atoms_held": [1, 3, 6, 8, 11, 14, 17, 20, 23, 26, 29, 31, 34, 36, 39, 42, 45, 48, 51, 53, 56, 59, 63, 66, 70, 73, 76, 79, 82, 85, 89, 92, 95, 98, 102, 105, 108, 111, 115, 118], "structure_before_relaxing_A": {"symbols": ["O", "O", "O", "O", "O", "O", "O", "O", "O", "O", "O", "O", "O", "O", "O", "O", "O", "O", "O", "O", "O", "O", "O", "O", "O", "O", "O", "O", "O", "O", "O", "O", "O", "Hf", "Hf", "Hf", "Hf", "Hf", "Hf", "Hf", "Hf", "Hf", "Hf", "Hf", "Ba", "Ba", "Ba", "Pb", "Pb", "Pb", "Ba", "Ba", "Pb", "Pb", "Pb", "O", "O", "O", "O", "O", "O", "O", "O", "O", "O", "O", "O", "O", "O", "O", "O", "O", "O", "O", "O", "O", "O", "O", "O", "O", "O", "O", "O", "O", "O", "O", "O", "O", "O", "O", "O", "O", "O", "O", "Zr", "Zr", "Zr", "Zr", "Zr", "Zr", "Zr", "Zr", "Zr", "Zr", "Zr", "Zr", "Zr", "Ba", "Ba", "Ba", "Ba", "Ba", "Ba", "Ba", "Ba", "Ba", "Ba", "Ba", "Ba", "Ba"], "cell": [[5.947, 0.0, 0.0], [0.0, 5.947, 0.0], [0.0, 0.0, 50.054275]], "positions": [[1.444449, 1.523833, 49.833897], [1.444449, 1.523833, 8.041464], [1.444449, 1.523833, 16.303306], [4.407429, 1.430634, 8.34076], [4.407429, 1.430634, 16.602602], [1.539571, 4.516366, 49.975357], [1.539571, 4.516366, 8.182924], [1.539571, 4.516366, 16.444766], [4.502551, 4.423167, 8.48222], [4.502551, 4.423167, 16.744062], [0.184876, 5.876284, 2.065461], [0.184876, 5.876284, 10.327303], [0.184876, 5.876284, 18.589145], [2.784177, 2.907365, 2.065461], [2.784177, 2.907365, 10.327303], [2.784177, 2.907365, 18.589145], [1.444449, 1.523833, 4.351299], [1.444449, 1.523833, 12.613141], [1.444449, 1.523833, 20.874983], [4.407429, 1.430634, 4.052003], [4.407429, 1.430634, 12.313845], [4.407429, 1.430634, 20.575687], [1.539571, 4.516366, 4.209839], [1.539571, 4.516366, 12.471681], [1.539571, 4.516366, 20.733523], [4.502551, 4.423167, 3.910543], [4.502551, 4.423167, 12.172385], [4.502551, 4.423167, 20.434227], [5.762124, 0.070716, 6.196382], [5.762124, 0.070716, 14.458224], [3.162823, 3.039635, 6.196382], [3.162823, 3.039635, 14.458224], [3.162823, 3.039635, 22.720066], [-0.0, -0.0, -0.0], [-0.0, -0.0, 8.261842], [-0.0, -0.0, 16.523684], [2.9735, 2.9735, 8.261842], [2.9735, 2.9735, 16.523684], [-0.0, -0.0, 4.130921], [-0.0, -0.0, 12.392763], [-0.0, -0.0, 20.654605], [2.9735, 2.9735, 4.130921], [2.9735, 2.9735, 12.392763], [2.9735, 2.9735, 20.654605], [2.969061, 0.027788, 2.065461], [2.969061, 0.027788, 10.327303], [2.969061, 0.027788, 18.589145], [5.870408, 3.272497, 2.065461], [5.870408, 3.272497, 10.327303], [5.870408, 3.272497, 18.589145], [2.977939, 5.919212, 6.196382], [2.977939, 5.919212, 14.458224], [0.076592, 2.674503, 6.196382], [0.076592, 2.674503, 14.458224], [0.076592, 2.674503, 22.720066], [1.486929, 1.486549, 24.817575], [1.486929, 1.486549, 33.228101], [1.486929, 1.486549, 41.638627], [4.460429, 1.486951, 24.827819], [4.460429, 1.486951, 33.238345], [4.460429, 1.486951, 41.648871], [4.460429, 1.486951, 0.005122], [1.486571, 4.460049, 24.817575], [1.486571, 4.460049, 33.228101], [1.486571, 4.460049, 41.638627], [4.460071, 4.460451, 24.827819], [4.460071, 4.460451, 33.238345], [4.460071, 4.460451, 41.648871], [4.460071, 4.460451, 0.005122], [0.007461, 5.946802, 26.925329], [0.007461, 5.946802, 35.335855], [0.007461, 5.946802, 43.746381], [2.966039, 2.973302, 26.925329], [2.966039, 2.973302, 35.335855], [2.966039, 2.973302, 43.746381], [1.486929, 1.486549, 29.033082], [1.486929, 1.486549, 37.443608], [1.486929, 1.486549, 45.854134], [4.460429, 1.486951, 29.022838], [4.460429, 1.486951, 37.433364], [4.460429, 1.486951, 45.84389], [1.486571, 4.460049, 29.033082], [1.486571, 4.460049, 37.443608], [1.486571, 4.460049, 45.854134], [4.460071, 4.460451, 29.022838], [4.460071, 4.460451, 37.433364], [4.460071, 4.460451, 45.84389], [5.939539, 0.000198, 22.720066], [5.939539, 0.000198, 31.130592], [5.939539, 0.000198, 39.541118], [5.939539, 0.000198, 47.951644], [2.980961, 2.973698, 31.130592], [2.980961, 2.973698, 39.541118], [2.980961, 2.973698, 47.951644], [-0.0, -0.0, 24.822697], [-0.0, -0.0, 33.233223], [-0.0, -0.0, 41.643749], [2.9735, 2.9735, 24.822697], [2.9735, 2.9735, 33.233223], [2.9735, 2.9735, 41.643749], [2.9735, 2.9735, -0.0], [-0.0, -0.0, 29.02796], [-0.0, -0.0, 37.438486], [-0.0, -0.0, 45.849012], [2.9735, 2.9735, 29.02796], [2.9735, 2.9735, 37.438486], [2.9735, 2.9735, 45.849012], [2.973296, 5.946573, 26.925329], [2.973296, 5.946573, 35.335855], [2.973296, 5.946573, 43.746381], [0.000204, 2.973073, 26.925329], [0.000204, 2.973073, 35.335855], [0.000204, 2.973073, 43.746381], [2.973704, 0.000427, 22.720066], [2.973704, 0.000427, 31.130592], [2.973704, 0.000427, 39.541118], [2.973704, 0.000427, 47.951644], [5.946796, 2.973927, 31.130592], [5.946796, 2.973927, 39.541118], [5.946796, 2.973927, 47.951644]]}, "structure_after_relaxing_A": {"symbols": ["O", "O", "O", "O", "O", "O", "O", "O", "O", "O", "O", "O", "O", "O", "O", "O", "O", "O", "O", "O", "O", "O", "O", "O", "O", "O", "O", "O", "O", "O", "O", "O", "O", "Hf", "Hf", "Hf", "Hf", "Hf", "Hf", "Hf", "Hf", "Hf", "Hf", "Hf", "Ba", "Ba", "Ba", "Pb", "Pb", "Pb", "Ba", "Ba", "Pb", "Pb", "Pb", "O", "O", "O", "O", "O", "O", "O", "O", "O", "O", "O", "O", "O", "O", "O", "O", "O", "O", "O", "O", "O", "O", "O", "O", "O", "O", "O", "O", "O", "O", "O", "O", "O", "O", "O", "O", "O", "O", "O", "Zr", "Zr", "Zr", "Zr", "Zr", "Zr", "Zr", "Zr", "Zr", "Zr", "Zr", "Zr", "Zr", "Ba", "Ba", "Ba", "Ba", "Ba", "Ba", "Ba", "Ba", "Ba", "Ba", "Ba", "Ba", "Ba"], "cell": [[5.947, 0.0, 0.0], [0.0, 5.947, 0.0], [0.0, 0.0, 50.054275]], "positions": [[1.536467, 1.403177, 49.94122], [1.444449, 1.523833, 8.041464], [1.488461, 1.51715, 16.320251], [4.407429, 1.430634, 8.34076], [4.511245, 1.55523, 16.597507], [1.393247, 4.380636, 50.039161], [1.539571, 4.516366, 8.182924], [1.531233, 4.527288, 16.496136], [4.502551, 4.423167, 8.48222], [4.40521, 4.542171, 16.623273], [0.099059, 5.796546, 2.063626], [0.184876, 5.876284, 10.327303], [0.057566, 6.161249, 18.589132], [2.736369, 2.963763, 2.069008], [2.784177, 2.907365, 10.327303], [3.073947, 2.907394, 18.592774], [1.523875, 1.413848, 4.251445], [1.444449, 1.523833, 12.613141], [1.595131, 1.412657, 20.719112], [4.43104, 1.463205, 4.099585], [4.407429, 1.430634, 12.313845], [4.596503, 1.629853, 20.620221], [1.367302, 4.345556, 4.141137], [1.539571, 4.516366, 12.471681], [1.494482, 4.478262, 20.691581], [4.359043, 4.532107, 4.017055], [4.502551, 4.423167, 12.172385], [4.375684, 4.581295, 20.604547], [5.838995, -0.21254, 6.192041], [5.762124, 0.070716, 14.458224], [2.897461, 3.08532, 6.179943], [3.162823, 3.039635, 14.458224], [3.200019, 2.941888, 22.717431], [0.003849, 0.038806, -0.02867], [0.0, 0.0, 8.261842], [-0.019402, -0.07812, 16.522973], [2.9735, 2.9735, 8.261842], [2.950506, 2.990465, 16.499724], [-0.007692, 0.064598, 4.144587], [0.0, 0.0, 12.392763], [-0.005222, -0.078959, 20.654527], [3.070432, 2.985298, 4.114186], [2.9735, 2.9735, 12.392763], [2.880842, 2.972868, 20.657751], [2.997502, 0.043794, 2.034384], [2.969061, 0.027788, 10.327303], [2.928862, -0.022408, 18.595169], [6.233448, 3.31918, 2.090122], [5.870408, 3.272497, 10.327303], [5.607155, 2.670453, 18.589514], [3.004639, 5.976131, 6.192856], [2.977939, 5.919212, 14.458224], [0.372083, 3.137751, 6.155609], [0.076592, 2.674503, 14.458224], [-0.304234, 2.64363, 22.679656], [1.585165, 1.414754, 24.840448], [1.486929, 1.486549, 33.228101], [1.4962, 1.476889, 41.627082], [4.569643, 1.598239, 24.82718], [4.460429, 1.486951, 33.238345], [4.469387, 1.496197, 41.64326], [4.464767, 1.481255, -0.018355], [1.473253, 4.449833, 24.807524], [1.486571, 4.460049, 33.228101], [1.476957, 4.450778, 41.642077], [4.38455, 4.561963, 24.892121], [4.460071, 4.460451, 33.238345], [4.450353, 4.469755, 41.656939], [4.388983, 4.520449, -0.007847], [0.00982, 5.973309, 26.920445], [0.007461, 5.946802, 35.335855], [0.013886, 5.966161, 43.745371], [2.969279, 2.95879, 26.919684], [2.966039, 2.973302, 35.335855], [2.958086, 2.954054, 43.742744], [1.454081, 1.5207, 29.043949], [1.486929, 1.486549, 37.443608], [1.462194, 1.510564, 45.872221], [4.429106, 1.457232, 29.027993], [4.460429, 1.486951, 37.433364], [4.434398, 1.460911, 45.852079], [1.519424, 4.494686, 29.024832], [1.486571, 4.460049, 37.443608], [1.510525, 4.484164, 45.837271], [4.491871, 4.430128, 29.016759], [4.460071, 4.460451, 37.433364], [4.485242, 4.434578, 45.807854], [5.856072, 0.192782, 22.716023], [5.939232, -0.004076, 31.129434], [5.939539, 0.000198, 39.541118], [5.923851, -0.044874, 47.952231], [2.981667, 2.979272, 31.129259], [2.980961, 2.973698, 39.541118], [2.985431, 3.010258, 47.943814], [-0.006609, -0.033843, 24.832342], [0.0, 0.0, 33.233223], [0.000149, 0.001648, 41.642623], [2.943754, 2.97064, 24.827783], [2.9735, 2.9735, 33.233223], [2.972673, 2.971793, 41.640608], [3.004308, 2.975549, -0.028954], [0.000903, 0.0015, 29.028003], [0.0, 0.0, 37.438486], [-0.002591, -0.000501, 45.845996], [2.972753, 2.974801, 29.02676], [2.9735, 2.9735, 37.438486], [2.973762, 2.973685, 45.839189], [2.974093, 5.950921, 26.92981], [2.973296, 5.946573, 35.335855], [2.972053, 5.945959, 43.742409], [-0.011337, 2.960452, 26.905672], [0.000204, 2.973073, 35.335855], [-0.000158, 2.973506, 43.745159], [2.936157, -0.037155, 22.753716], [2.974017, 0.001187, 31.129171], [2.973704, 0.000427, 39.541118], [2.971685, -0.002464, 47.934896], [5.946618, 2.974645, 31.12645], [5.946796, 2.973927, 39.541118], [5.960111, 2.989096, 47.959532]]}}, "run_times": ["r²SCAN relaxation of a strained layer in the DFT code, 4 runs (20 atoms): 74 to 202 s each on 16 vCPUs (AMD EPYC, Intel Xeon).", "r²SCAN bands and permittivity of a strained layer in the DFT code, 2 runs (20 atoms): 106 to 113 s each on 16 vCPUs (AMD EPYC).", "r²SCAN, HSE06, dielectric-dependent hybrid and spin–orbit levels of a strained layer in the DFT code, 2 runs (20 atoms): 157 to 275 s each on 16 vCPUs (AMD EPYC).", "r²SCAN relaxation of the superlattice (120 atoms): 679 s on 16 vCPUs (Intel Xeon)."]}